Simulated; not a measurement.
{"formula": "Ba2MgZnSb4", "space_group": "I-4m2", "property": "relaxed structure and formation energy", "method": {"name": "r²SCAN+rVV10", "program": "dft", "known_error": "On compounds with a large volume per atom in our tests, it missed measured formation enthalpies by 0.06 eV per atom and volumes by 1.7% on average. Its competing phases and elements may have used one too. Put on one zero, their energies agreed within 0.13 meV per atom in nine of ten, but about one magnetic run in fifty ended in another state."}, "notes": ["A learned potential took the relaxation's first steps, and DFT finished it. No distortion of lower symmetry was looked for, except any that an order of spins or orbitals brings, so the crystal may be unstable against one.", "The values with spin–orbit coupling rest on a further run, with no atom moved. All the others leave it out.", "The hull is built from a list of measured and predicted phases of these elements, in the same method. Most of those were relaxed by a learned potential and then loosely by DFT, which in a few left the potential's cell as it was.", "The states at the Fermi level are averaged over about 0.1 eV.", "A label such as Sb1 counts that element's sites, in the structure's order.", "The formation energy is relative to bcc Ba, hcp Mg, hcp Zn and rhombohedral Sb.", "Our list of phases has no other structure of this formula, so none was compared."], "values": {"formation_energy_eV_per_atom": -0.843, "energy_above_hull_meV_per_atom": 4, "cohesive_energy_eV_per_atom": 3.23, "band_gap_eV": 0.0, "states_at_fermi_level_per_eV_per_atom": 0.12, "unenhanced_sommerfeld_coefficient_mJ_per_K2_per_mol_of_atoms": 0.29, "density_g_per_cm3": 5.74, "volume_Å3_per_atom": 30.81, "magnetic_order": "none", "formation_energy_with_spin_orbit_eV_per_atom": -0.845, "band_gap_with_spin_orbit_eV": 0.0, "states_at_fermi_level_with_spin_orbit_per_eV_per_atom": 0.009, "dimensions_of_bonding": 3, "is_polar": false, "nearest_neighbours_Å": {"Mg–Sb": 2.81, "Zn–Sb": 2.81, "Sb–Sb": 3.16, "Ba–Sb": 3.55}, "neighbours": {"Ba": "8 Sb (2 at 3.55, 2 at 3.57 and 4 at 3.59 Å)", "Mg": "4 Sb at 2.81 Å and 4 Zn at 3.16 Å", "Zn": "4 Sb at 2.81 Å and 4 Mg at 3.16 Å", "Sb1": "2 Mg at 2.81 Å, 2 Zn at 2.81 Å and 4 Ba at 3.59 Å", "Sb2": "4 Sb at 3.16 Å and 4 Ba (2 at 3.55 and 2 at 3.57 Å)"}, "lowest_mixture_of_other_formulas": [{"formula": "BaZnSb2", "space_group": "Pnma", "share_of_atoms": 0.5, "formation_energy_eV_per_atom": -0.756, "structure_is_by_analogy": true}, {"formula": "BaMg2Sb2", "space_group": "P-3m1", "share_of_atoms": 0.312, "formation_energy_eV_per_atom": -0.958, "structure_is_from": "the Materials Project"}, {"formula": "BaSb2", "space_group": "P2_1/m", "share_of_atoms": 0.188, "formation_energy_eV_per_atom": -0.903, "structure_is_from": "the Materials Project"}], "energy_above_that_mixture_meV_per_atom": 4}, "structure": {"cell": {"a": 4.476, "c": 24.607}, "sites": [["Ba", "4e", 0, 0, 0.1125], ["Mg", "2c", 0, 0.5, 0.25], ["Zn", "2d", 0, 0.5, 0.75], ["Sb", "4e", 0, 0, 0.319], ["Sb", "4f", 0, 0.5, 0.5003]], "relaxed_in": "r²SCAN+rVV10", "before_relaxation": {"source": "a calculated one from the Open Quantum Materials Database", "space_group": "I-4m2", "cell": {"a": 4.528, "c": 24.819}, "sites": [["Ba", "4e", 0, 0, 0.1129], ["Mg", "2c", 0, 0.5, 0.25], ["Zn", "2d", 0, 0.5, 0.75], ["Sb", "4e", 0, 0, 0.3195], ["Sb", "4f", 0, 0.5, 0.5003]]}}, "notes_on_the_results": {"notes": ["No moments survive from a start with parallel spins.", "It has no gap, as the valence and conduction bands overlap, by at least 0.32 eV.", "With spin–orbit coupling it has no gap, as the valence and conduction bands overlap by at least 0.18 eV. Without it there is none, as they overlap by at least 0.32 eV. The two overlaps come from different k-points, so a change in them needn't all be the coupling's."]}, "run_times": {"relaxation_and_ground_state": ["The learned potential PET-MAD, first guess at the structure, which DFT may not use (8 atoms): 14 s on 4 vCPUs (AMD EPYC).", "r²SCAN+rVV10 single point, 4 runs (8 atoms): from 11 s (128 k-points, light settings) to 23 s (400 k-points) on 4 vCPUs (AMD EPYC), summing to 65 s.", "r²SCAN+rVV10 relaxation (8 atoms, 100 k-points, 5 steps): 21 s on 4 vCPUs (AMD EPYC).", "r²SCAN+rVV10 relaxation (8 atoms, 144 k-points, 5 steps): 14 s on 16 vCPUs (AMD EPYC).", "r²SCAN+rVV10 single point with band energies, 2 runs (8 atoms, 243 k-points): 21 s (bands at 127 k-points) and 23 s (bands at 292 k-points) on 16 vCPUs (AMD EPYC).", "r²SCAN+rVV10 single point with band energies, 2 runs (8 atoms, 243 k-points): 20 s (bands at 24 k-points) and 20 s (bands at 18 k-points) on 4 vCPUs (AMD EPYC).", "r²SCAN+rVV10 single point with density of states (8 atoms, 147 k-points, 1,176-point k-mesh for the density of states): 16 s on 16 vCPUs (AMD EPYC).", "r²SCAN+rVV10+SOC single point with density of states (8 atoms, 147 k-points, 1,176-point k-mesh for the density of states): 1.8 min on 16 vCPUs (AMD EPYC).", "r²SCAN+rVV10+SOC single point with band energies (8 atoms, 147 k-points, bands at 10 k-points): 18 s on 16 vCPUs (AMD EPYC).", "Together these used 63 vCPU-minutes."]}}